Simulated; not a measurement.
{"formula": "NaLuS2", "space_group": "R-3m", "property": "relaxed structure and ground state", "method": {"name": "r²SCANh", "program": "dft", "in_general": "The crystal is relaxed with density functional theory in a plane-wave PAW code, using r²SCANh, a hybrid of r²SCAN with a tenth of exact exchange, with spin. DFT starts from a learned potential's guess (PET-MAD or PET-OMat) where that lies near the starting structure, and from the starting structure too where the guess goes far. A few collinear magnetic orders are tried wherever a moment survives, and the relaxation keeps the starting symmetry unless such an order lowers it. All this is at 0 K, for perfectly ordered crystals, without zero-point energy, spin–orbit coupling, a Hubbard U or long-range dispersion forces. Here r²SCAN relaxes each crystal first and searches its magnetic orders. r²SCANh then relaxes it again on a coarser k-mesh, and its energy is corrected to the usual mesh by the change that r²SCAN shows between the two. That leaves an error of about 2 meV per atom in an insulator, and up to 20 in a metal. Where both functionals give a crystal no moments and a gap of over 0.15 eV, and r²SCAN shows that the coarser mesh displaces its structure, that is corrected in the same way."}, "values": {"volume_Å3_per_atom": 21.6, "density_g_per_cm3": 5.04, "formation_energy_eV_per_atom": -2.143, "band_gap_eV": 3.3, "least_direct_gap_eV": 4.33, "magnetic_order": "none"}, "structure": {"cell": {"a": 3.886, "c": 19.825}, "sites": [["Na", "3a", 0, 0, 0], ["Lu", "3b", 0, 0, 0.5], ["S", "6c", 0, 0, 0.2414]], "relaxed_in": "r²SCANh", "starting_structure": "a measured one from the Crystallography Open Database", "before_relaxation": {"space_group": "R-3m", "cell": {"a": 3.891, "c": 19.85}, "sites": [["Na", "3a", 0, 0, 0], ["Lu", "3b", 0, 0, 0.5], ["S", "6c", 0, 0, 0.2415]]}}, "measured": ["Measured at 300 K: a = 3.891 Å and c = 19.850 Å (Fábry et al., Acta Crystallographica C, 2014; COD 2019541). The relaxed volume is 0.4% smaller. In the measured cell, the relaxed fractional coordinates put every atom within 0.01 Å of its measured place."], "notes_on_the_results": {"notes": ["Relaxed NaLuS₂: space group R-3m, 4 atoms in the primitive cell, 21.60 Å³ per atom, 5.04 g/cm³", "Neighbours: Na has 6 S at 2.89 Å [NaS₆ octahedron, angles 84 to 96°]. Lu has 6 S at 2.69 Å [LuS₆ octahedron]. S has 3 Lu at 2.69 Å and 3 Na at 2.89 Å. The shortest Na–Na distance is 3.89 Å, Lu–Lu 3.89 Å and Na–Lu 3.99 Å.", "Formation energy: −2.143 eV per atom, from bcc Na (space group Im-3m), hcp Lu (space group P6_3/mmc, ferromagnetic in the lowest state that our search found in r²SCANh, unlike the real metal) and orthorhombic S₈ (space group Fddd).", "Magnetism: no moments.", "r²SCAN had relaxed the crystal to 21.60 Å³ per atom.", "Band gap (r²SCANh): 3.30 eV, indirect, from Γ to the zone-boundary point k = (0, 0.5, 1). The least direct gap is 4.33 eV, at the zone-boundary point k = (0, 0.5, 1). On this structure r²SCAN's gap is 2.68 eV, and its least direct gap is 3.67 eV. Here k is in the reciprocal axes of the conventional cell."]}, "run_times": {"this_calculation": ["r²SCAN single point, 4 runs (4 atoms): from 3 s to 6 s (both of those: 500 k-points) on 4 vCPUs, summing to 17 s.", "r²SCAN relaxation (4 atoms, 108 k-points, 5 steps): 5 s on 4 vCPUs (Intel Xeon 6975P-C).", "r²SCANh relaxation (4 atoms, 64 k-points, 2 steps): 8 s on 16 vCPUs (AMD EPYC).", "r²SCAN single point with band energies, 2 runs (4 atoms, 108 k-points): 3 s (bands at 88 k-points) and 3 s (bands at 8 k-points) on 4 vCPUs (AMD EPYC).", "r²SCANh single point (4 atoms, 108 k-points): 8 s on 16 vCPUs (AMD EPYC).", "Together these used 6.1 vCPU-minutes."]}}